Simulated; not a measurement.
{"material": "amorphous Al₇₁Mg₂₉ oxide", "nominal_atomic_percent": {"Al": 30.15, "Mg": 12.31, "O": 57.54}, "how_its_cells_were_made": "The learned potential PET-MAD-S 1.6 cooled 6 melts of about 99 atoms (starting temperature 3100 to 3300 K) at 69 to 72 K/ps, with its pressure corrected to DFT's, to 45% of their starting temperature, and then to 300 K in a few ps. VASP, in r²SCAN+rVV10 without spin, then relaxed each glass's atoms and volume at 0 K. Springs kept the hot anions from pairing. So fast a quench leaves more disorder than a real glass has, and the composition may really crystallise or unmix.", "cell": "Number 6 of 6. One cell's values scatter about the glass's.", "atoms_in_the_cell": {"Al": 30, "Mg": 12, "O": 57}, "structure": {"method": "A learned potential's quench, last relaxed in r²SCAN+rVV10 by our DFT code.", "cubic_cell_side_angstrom": 10.07, "positions_angstrom": {"Al": [[0.8, 8.59, 0.03], [5.58, 1.02, 9.64], [0.01, 1.12, 5.82], [3.48, 9.64, 1.2], [6.33, 2.36, 1.86], [2.04, 7.8, 2.87], [0.29, 3.31, 8.28], [7.59, 4.63, 8.17], [9.9, 6.02, 8.86], [6.63, 5.18, 3.02], [0.49, 8.86, 7.3], [3.19, 2.47, 1.16], [5.5, 0.09, 7.06], [5.28, 7.93, 10.0], [7.93, 7.66, 6.68], [1.86, 1.45, 3.41], [2.61, 4.65, 8.69], [3.01, 7.7, 7.45], [1.04, 4.04, 3.92], [8.15, 6.84, 0.71], [5.18, 6.23, 7.52], [4.39, 6.59, 2.01], [4.7, 0.81, 3.95], [5.14, 4.33, 0.16], [8.91, 1.33, 3.05], [0.48, 1.3, 0.47], [9.6, 8.7, 4.09], [6.2, 2.88, 5.09], [5.34, 3.21, 7.56], [2.4, 9.55, 5.44]], "Mg": [[4.94, 8.04, 4.89], [8.73, 3.6, 5.77], [9.23, 6.03, 3.68], [1.25, 5.95, 6.02], [4.17, 5.17, 4.89], [2.71, 2.87, 5.88], [8.98, 3.9, 1.04], [1.71, 4.89, 1.37], [6.73, 9.19, 2.08], [8.59, 0.83, 8.34], [2.84, 0.58, 8.33], [7.3, 9.98, 5.0]], "O": [[3.13, 1.09, 4.78], [4.51, 7.5, 8.5], [2.08, 6.14, 7.85], [9.55, 2.2, 7.14], [6.7, 0.41, 8.39], [1.99, 3.29, 7.7], [5.59, 2.25, 3.47], [6.1, 4.16, 1.71], [4.66, 3.51, 5.84], [6.99, 3.4, 6.79], [9.95, 4.91, 5.04], [0.91, 4.75, 9.59], [2.3, 3.11, 2.59], [0.43, 1.26, 2.24], [7.83, 6.28, 2.35], [1.92, 8.83, 1.38], [9.44, 7.42, 7.74], [5.73, 9.46, 3.76], [4.59, 1.65, 8.03], [9.86, 9.97, 9.72], [2.21, 1.39, 0.09], [3.46, 0.88, 2.36], [0.77, 9.97, 4.46], [8.57, 1.64, 4.77], [9.32, 4.68, 7.66], [4.22, 6.67, 6.13], [1.61, 7.98, 6.17], [3.82, 9.34, 6.73], [8.41, 9.66, 3.17], [6.46, 8.68, 6.37], [4.43, 4.72, 8.18], [6.5, 0.75, 1.09], [1.45, 0.42, 6.82], [4.87, 2.4, 0.58], [8.29, 5.39, 9.76], [1.81, 8.66, 8.64], [6.4, 3.67, 9.1], [9.62, 2.54, 9.74], [7.15, 4.27, 4.4], [5.84, 1.13, 5.64], [9.89, 7.18, 0.28], [2.71, 6.31, 2.23], [4.6, 8.29, 1.61], [0.41, 7.47, 3.27], [6.94, 6.18, 7.41], [8.09, 2.53, 2.11], [4.36, 9.75, 9.74], [8.56, 7.59, 5.02], [0.98, 2.42, 4.73], [2.37, 4.71, 4.89], [7.0, 8.09, 0.36], [5.22, 6.17, 3.51], [0.13, 4.61, 2.46], [3.26, 4.17, 0.3], [9.1, 9.71, 6.62], [5.12, 6.12, 0.49], [3.09, 8.52, 4.06]]}}, "density": {"method": "The volume that VASP's r²SCAN+rVV10 gave after the learned potential's quench.", "known_error": "It was 4% from the measured density (root mean square) in 45 oxide glasses and dense films.", "g_per_cm3": 3.27}, "thermal_conductivity": {"method": "Calculated by the harmonic theory of Allen and Feldman, in r²SCAN+rVV10 without spin, by our plane-wave PAW DFT code. That relaxed the cell's atoms again at its volume, to 0.003 eV/Å, and found its force constants by perturbation theory, at 500 eV and Γ. They were interpolated to 4×4×4 wavevectors, with the long-ranged forces of the Born charges. A mode's diffusivity sums its couplings to the others by the heat flux, and we gave that sum's delta function a Gaussian's standard deviation of 1.5 meV, which is four spacings of the lower half of the modes. The modes have Bose–Einstein statistics, and the structure is frozen at every temperature. Anharmonicity, the long free paths of sound waves, any electrons' heat and a film's interfaces are left out.", "known_error": "It usually reads low, and it failed its check on films. For about 55 bulk oxide glasses at room temperature, it gave a median 0.8 of the measured value, and 0.65 to 1.1 for eight in ten. About a quarter of those were measured as diffusivities, which we multiplied by our own heat capacities. For 19 oxide and nitride films the median was 0.8 too, but that range was 0.5 to 1.6, and it predicted the changes between one laboratory's films no better than assuming none. In–Zn and In–Ga–Zn oxides read 0.45 to 0.75, and no oxide of Hf or Zr could be checked. Other temperatures are nearly unchecked, and the cold values can be much lower still, as Si₃N₄'s was at 100 K.", "at_300_k_w_per_m_k": 1.6, "along_x_y_and_z_at_300_k_w_per_m_k": [1.61, 1.57, 1.63], "by_temperature_w_per_m_k": {"100 K": 0.598, "150 K": 0.962, "200 K": 1.24, "250 K": 1.45, "300 K": 1.6, "400 K": 1.79, "500 K": 1.9, "600 K": 1.97}}, "dielectric_response": {"method": "Perturbation theory in r²SCAN+rVV10 by our DFT code, on a shifted 2×2×2 mesh, with the ions' part from the harmonic modes at Γ. One soft mode can dominate that part in a cell.", "known_error": "These weren't themselves checked against measurements. In 356 oxide cells both constants were a median 2% above those of a method in VASP, whose static constant erred by about 25% against measured oxides. That one was 1.6 to 1.8 times too high for five of nine films with much La or Zr, and only 0.4 to 0.6 of the four highest measured constants, those of Nb₂O₅, SrTa₂O₆, LaLuO₃ and a bismuth borate.", "electronic_dielectric_constant": 2.88, "static_dielectric_constant": 11.6, "mean_born_charges_e": {"Al": 2.74, "Mg": 2.05, "O": -1.87}}, "run_times": ["r²SCAN+rVV10 relaxation, perturbation theory with a field and Allen–Feldman sums in our DFT code (99 atoms): 329 s on 16 vCPUs (AMD EPYC)."]}